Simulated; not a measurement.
{"formula": "K3TlCe2S6", "space_group": "C2/m", "property": "spin–orbit splittings at the band edges", "method": {"name": "r²SCAN with spin–orbit coupling", "program": "dft", "known_error": "In our tests on 11 semiconductors with no atom heavier than tellurium, r²SCAN's split-off energies were typically 5% under the measured ones (in Carrier and Wei, arXiv:cond-mat/0403409), while its gaps are usually too narrow, and its spin splittings have had only one test against measurement (Sakano et al., arXiv:1205.3005)."}, "notes": ["The bands, and so the gap, were made self-consistent with spin–orbit coupling, with no atom moved.", "The crystal has an inversion, which with time reversal keeps every level twofold, so no band's spins are split.", "Coordinates of k are in the reciprocal axes of the conventional cell.", "The remaining notes are on the crystal's structure and ground state.", "r²SCAN leaves the 4f electron of trivalent Ce at the Fermi level, which can make an insulator a metal. A partly filled 4f shell has several states in r²SCAN, and a calculation can end in one that is up to 0.1 eV per atom above the lowest.", "With spin–orbit coupling a gap in r²SCAN+rVV10 is usually too narrow, so it needn't be nearer the real one than the gap without."], "caution": "The crystal's structure or ground state is in some doubt; see the notes after the results.", "values": {"r²SCAN_gap_without_the_coupling_eV": 0.45, "r²SCAN_gap_with_the_coupling_eV": 0.31, "valence_top_at": "zone-boundary point k = (0, 0, 0.5)", "conduction_bottom_at": "near k = (0.89, 0.44, −0.5)", "valence_spin_splitting_meV": 0, "valence_spin_splitting_coefficient_α_eV_Å": 0, "conduction_spin_splitting_meV": 0, "conduction_spin_splitting_coefficient_α_eV_Å": 0}, "structure": {"cell": {"a": 18.623, "b": 4.172, "c": 8.789, "beta": 103.11}, "sites": [["K", "2a", 0, 0, 0], ["K", "4i", 0.3475, 0, 0.6611], ["Tl", "2c", 0, 0, 0.5], ["Ce", "4i", 0.332, 0, 0.1668], ["S", "4i", 0.1752, 0, 0.6338], ["S", "4i", 0.1772, 0, 0.0554], ["S", "4i", 0.4736, 0, 0.2355]], "relaxed_in": "r²SCAN+rVV10", "starting_structure": "a calculated one from the Alexandria database"}, "ground_state": {"method": "r²SCAN+rVV10", "program": "dft", "energy_above_hull_meV_per_atom": 37, "magnetic_order": "none"}, "notes_on_the_results": {"notes": ["Without the coupling, neither edge is a threefold level that lies clear of the other bands, so no split-off energy is given.", "The remaining notes are on the crystal's structure and ground state.", "In r²SCAN+rVV10, a gap as narrow as this crystal's is often half the real one, or less.", "Its Ce comes out tetravalent, with no moment, which is doubtful in a compound without N, O, F or Cl: in our tests Ce was trivalent in all 30 such compounds that had a gap and a measured structure, though most of their formulas ask for that. So the real crystal, if it exists, may have moments on Ce, and then a narrower gap or none, whatever the method's usual error."]}, "run_times": {"this_property": ["r²SCAN single point, 2 runs (12 atoms): 9 s (36 k-points) and 20 s (135 k-points) on 4 vCPUs (Intel Xeon).", "r²SCAN single point with band energies, 2 runs (12 atoms, 80 k-points): 11 s (bands at 148 k-points) and 15 s (bands at 39 k-points) on 16 vCPUs.", "r²SCAN+SOC single point with band energies (12 atoms, 60 k-points, with a search for the band edges over many further k-points): 15 s on 16 vCPUs (Intel Xeon).", "Together these used 13 vCPU-minutes."]}}